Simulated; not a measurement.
{"formula": "CoPt5", "space_group": "C2/m", "property": "plasma frequency and Fermi velocity", "method": {"name": "r²SCAN", "program": "The DFT code and BoltzTraP2 26.3.1", "known_error": "In our tests on 28 metals, its plasma frequencies missed the measured ones by 13% in the median and were mostly too high, most of all in the magnets Fe and FeSn, at 1.7 and 2.6 times the measured."}, "notes": ["BoltzTraP2 interpolated the bands from 4730 irreducible k-points. The sums over the Fermi surface are at 300 K, without spin–orbit coupling. The plasma frequency is Drude's, unscreened. All electrons are taken to have one mean free path λ, which isn't calculated. Correlations that make electrons heavier are left out.", "These are the figures of the magnetic order that is given, and can change much with that order.", "The remaining notes are on the crystal's structure and ground state.", "r²SCAN puts the magnetic metals Cr, Fe and Co too low in energy beside many of their compounds, so one that has been made can seem unstable, most of all where that element is among its competing phases.", "r²SCAN can give a metal moments that are too large, or that the real one lacks, and can choose the wrong order."], "structure": {"cell": {"a": 12.019, "b": 2.758, "c": 5.509, "beta": 103.44}, "sites": [["Co", "2a", 0, 0, 0], ["Pt", "2c", 0, 0, 0.5], ["Pt", "4i", 0.3357, 0, 0.1648], ["Pt", "4i", 0.3397, 0, 0.6752]], "relaxed_in": "r²SCAN", "starting_structure": "a calculated one from the Alexandria database"}, "values": {"plasma_frequency_eV": 6.32, "rms_fermi_velocity_1e5_m_per_s": 5.22, "resistivity_times_mean_free_path_1e-16_ohm_m2": 7.27, "lowest_plasma_frequency_eV": 5.36, "highest_plasma_frequency_eV": 7.26, "resistivity_times_mean_free_path_along_best_axis_1e-16_ohm_m2": 5.54, "resistivity_times_mean_free_path_along_worst_axis_1e-16_ohm_m2": 9.78, "spin_polarisation_of_current_percent": 6}, "ground_state": {"method": "r²SCAN", "program": "dft", "energy_above_hull_meV_per_atom": 12, "magnetic_order": "ferromagnetic"}, "notes_on_the_results": {"notes": ["The plasma frequency is 7.26 eV along b, 6.20 at 3° from the normal to the ab plane and 5.36 at 3° from a, with a root mean square of 6.32.", "The resistivity times λ is 5.54 × 10⁻¹⁶ Ω m² along b, 7.70 at 6° from the normal to the ab plane and 9.78 at 6° from a, with a harmonic mean of 7.27.", "The mean plasma frequency is 4.60 eV for the majority spin and 4.34 eV for the minority spin, which add in squares. In these sums the two spins have 0.32 and 0.51 states per eV and atom, with root-mean-square velocities of 6.15 and 4.55 × 10⁵ m/s. With one relaxation time, the current's spin polarisation is 6%, in favour of the majority spin."]}, "run_times": {"this_property": ["r²SCAN single point with band energies, 17 runs (6 atoms, 972 k-points, spin-polarised): from 22 s (bands at 262 k-points) to 31 s (bands at 320 k-points) on 16 vCPUs (AMD EPYC), summing to 7.3 min.", "BoltzTraP2, band interpolation and Boltzmann transport, 3 runs (6 atoms, 21 bands): from 26 s (262 irreducible k-points) to 40 s (1,598 irreducible k-points) on 4 vCPUs (AMD EPYC), summing to 92 s.", "BoltzTraP2, band interpolation and Boltzmann transport (6 atoms, 21 bands, 4,730 irreducible k-points): 1.9 min on 32 vCPUs (AMD EPYC).", "Together these used 3.1 vCPU-hours."]}}